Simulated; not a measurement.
{"material": "amorphous Si₃₉N₃₆C₂₅ at 3.017 g/cm³", "family": "covalent amorphous films", "design": {"base": "Si", "second": "C", "second_percent": 25, "third": "N", "third_percent": 36, "fourth": null, "fourth_percent": 0, "packing": 102}, "nominal_atomic_percent": {"C": 25.0, "N": 36.0, "Si": 39.0}, "method": "One cell of this glass, which learned potentials quenched from the melt and DFT then relaxed. One cell's values scatter about the glass's. Springs hindered gas molecules from forming while it was hot, and where there is Si they also hinder any O from bonding to C or H. The density is an input. So fast a quench leaves far more dangling bonds than a real film has, and the composition may really crystallise or unmix. VASP then calculated the cells in r²SCAN+rVV10 at one k-point, without spin. A cell counts as relaxed if no force is over 0.15 eV/Å. A learned potential proposes how the ions follow a strain or a field, and directions in which it slides are pinned. That can leave one cell's modulus a fifth too high. The moduli are Voigt's averages, an upper bound. Neighbours are counted within 0.4 Å of the sum of their covalent radii but not across four-membered rings, and their means are over the atoms other than hydrogen. The mean bond length averages each kind of bond's median, and leaves out bonds to hydrogen. The formation energy is from the elements' crystals and molecules, whose runs had their own cutoff and k-meshes, with no correction. The electrons' responses are plain r²SCAN's. The spectrum is of independent electrons on a finer mesh, with the empty bands raised by HSE06's shift. The index is at 633 nm, from ε∞ in a finite field, with that spectrum's dispersion. A defect's absorption can pull a cell's index below √ε∞.", "check_against_measurements": {"summary": "Against measurements on deposited films, at their measured densities, this method's mean error, and its root-mean-square error in a change, were: Young's modulus 15% high and 31% (9 cases, and 4 with no value); index 31% high and 76% (10 cases, and 7 with no value); dielectric constant κ 4% low and 23% (13 cases, and 1 with no value). Over amorphous materials of all sorts, they were 1% high and 2% for 50 bond lengths, and 1% high and 13% for 53 coordination numbers. The index did no better than predicting no change. No formation energy or thermal conductivity was compared.", "properties": {"Young's modulus": {"bar": "missed, with an error in a change of 31%, against a bar of 22% and 143% for predicting no change", "least_change_taken_as_resolved": "37%"}, "dielectric constant κ": {"bar": "missed, with an error in a change of 23%, against a bar of 15% and 40% for predicting no change", "least_change_taken_as_resolved": "27%"}, "mean bond length": {"bar": "missed, with an error in a change of 2.7% among films, against a bar of 2% and 22% for predicting no change", "least_change_taken_as_resolved": "4%"}, "mean coordination number": {"bar": "missed, with an error in a change of 13% (15% among films), against a bar of 10% and 69% for predicting no change", "least_change_taken_as_resolved": "17%"}}, "failed": {"refractive index": "an error in a change of 76%, against a bar of 3.5% and 18% for predicting no change"}}, "atoms_in_the_cell": {"C": 25, "N": 36, "Si": 39}, "density_g_per_cm3": 3.017, "youngs_modulus_gpa": 283.006, "mean_coordination": 3.5, "mean_bond_length_angstrom": 1.749, "formation_energy_ev_per_atom": -0.459, "pressure_gpa": 3.838, "bulk_modulus_gpa": 198.61, "shear_modulus_gpa": 112.081, "failures": [], "structure_from_the_learned_potential": {"cubic_cell_side_angstrom": 10.15, "positions_angstrom": {"C": [[2.857, 8.677, 4.462], [9.184, 6.383, 7.987], [1.018, 1.534, 4.176], [2.483, 5.618, 3.794], [5.383, 1.294, 1.928], [1.618, 7.524, 7.209], [3.177, 5.865, 1.366], [1.979, 8.446, 3.449], [6.609, 3.675, 7.899], [4.285, 0.98, 9.742], [2.338, 6.204, 6.805], [4.102, 0.699, 1.158], [1.568, 5.336, 9.681], [7.774, 6.113, 8.023], [2.513, 5.75, 2.526], [6.694, 3.759, 9.232], [2.802, 5.898, 0.03], [5.474, 10.081, 5.035], [5.544, 1.429, 7.818], [1.733, 10.084, 9.153], [6.024, 2.589, 7.132], [10.066, 1.584, 3.574], [5.733, 1.14, 9.286], [1.239, 1.082, 9.679], [8.665, 5.644, 0.572]], "N": [[7.226, 7.153, 3.015], [8.608, 3.406, 6.27], [9.643, 2.848, 0.583], [7.443, 9.961, 3.058], [6.871, 2.421, 4.213], [7.902, 0.656, 6.252], [7.13, 3.295, 1.674], [4.939, 7.049, 4.925], [8.639, 4.696, 3.001], [7.279, 7.815, 5.852], [9.808, 10.059, 1.52], [0.072, 6.627, 5.115], [3.321, 3.051, 3.493], [5.401, 4.76, 2.961], [4.293, 4.588, 5.698], [0.183, 1.346, 6.774], [7.031, 5.149, 5.09], [4.381, 3.423, 0.725], [2.154, 8.625, 2.078], [9.751, 9.339, 4.461], [3.967, 8.396, 9.903], [5.637, 6.029, 0.192], [1.277, 3.78, 5.527], [3.633, 9.502, 7.174], [1.893, 2.284, 9.937], [3.463, 3.742, 8.161], [5.007, 6.729, 7.736], [0.347, 7.877, 9.958], [7.037, 8.771, 0.525], [6.689, 9.048, 7.891], [3.448, 1.953, 5.977], [0.57, 3.78, 8.067], [8.547, 0.616, 9.149], [9.889, 7.414, 2.409], [4.982, 8.554, 2.549], [9.731, 9.001, 7.342]], "Si": [[7.169, 5.473, 9.677], [7.412, 2.236, 5.821], [6.627, 7.407, 7.456], [3.514, 2.657, 9.512], [9.664, 1.097, 0.235], [0.077, 3.051, 6.628], [4.602, 8.611, 4.231], [1.42, 5.506, 5.275], [7.556, 4.746, 6.664], [4.18, 6.246, 6.299], [10.006, 6.276, 9.639], [4.368, 6.784, 9.391], [0.616, 0.164, 5.558], [8.569, 6.308, 2.321], [2.346, 2.575, 4.815], [8.635, 3.965, 1.4], [9.061, 0.427, 7.512], [7.031, 4.007, 3.431], [7.006, 9.835, 9.423], [4.291, 3.248, 6.739], [0.847, 8.637, 8.535], [9.97, 7.379, 6.685], [0.285, 7.862, 3.942], [2.32, 8.927, 6.195], [6.703, 8.61, 2.125], [3.781, 9.02, 1.408], [6.861, 9.475, 6.151], [2.024, 4.762, 7.99], [6.144, 2.537, 0.499], [9.09, 0.079, 3.101], [4.069, 4.568, 4.004], [3.47, 9.712, 8.89], [0.503, 8.543, 1.338], [6.239, 0.939, 3.515], [0.745, 3.574, 9.785], [3.949, 2.327, 2.087], [6.666, 6.744, 4.627], [4.859, 5.062, 1.354], [4.473, 0.626, 6.44]]}}, "structure_relaxed_by_dft": {"cubic_cell_side_angstrom": 10.15, "positions_angstrom": {"C": [[2.839, 8.745, 4.43], [9.223, 6.323, 7.932], [0.969, 1.684, 4.052], [2.457, 5.616, 3.792], [5.411, 1.291, 1.913], [1.616, 7.542, 7.204], [3.199, 5.819, 1.363], [1.965, 8.458, 3.423], [6.635, 3.631, 7.91], [4.267, 0.963, 9.756], [2.339, 6.208, 6.822], [4.111, 0.686, 1.16], [1.539, 5.331, 9.705], [7.745, 6.113, 7.98], [2.569, 5.717, 2.541], [6.773, 3.698, 9.24], [2.804, 5.867, 0.05], [5.47, 10.102, 5.026], [5.497, 1.437, 7.804], [1.73, 10.113, 9.146], [6.076, 2.556, 7.105], [9.966, 1.576, 3.633], [5.682, 1.152, 9.252], [1.246, 1.098, 9.716], [8.647, 5.651, 0.547]], "N": [[7.222, 7.155, 2.997], [8.608, 3.417, 6.283], [9.639, 2.85, 0.617], [7.447, 9.938, 3.062], [6.879, 2.42, 4.208], [7.914, 0.663, 6.238], [7.112, 3.335, 1.691], [4.92, 7.064, 4.925], [8.652, 4.713, 2.996], [7.258, 7.828, 5.83], [9.81, 10.054, 1.537], [0.104, 6.631, 5.112], [3.349, 3.064, 3.499], [5.424, 4.79, 2.976], [4.281, 4.607, 5.705], [0.17, 1.363, 6.786], [7.033, 5.148, 5.075], [4.416, 3.417, 0.737], [2.158, 8.598, 2.045], [9.754, 9.313, 4.479], [3.924, 8.378, 9.899], [5.642, 6.012, 0.179], [1.287, 3.781, 5.546], [3.642, 9.493, 7.16], [1.916, 2.298, 10.031], [3.48, 3.723, 8.176], [5.008, 6.753, 7.74], [0.312, 7.885, 9.932], [6.974, 8.802, 0.507], [6.709, 9.078, 7.868], [3.428, 1.964, 5.968], [0.611, 3.725, 8.095], [8.537, 0.619, 9.181], [9.891, 7.409, 2.394], [4.983, 8.554, 2.544], [9.797, 9.098, 7.215]], "Si": [[7.16, 5.448, 9.627], [7.423, 2.241, 5.814], [6.643, 7.428, 7.463], [3.52, 2.65, 9.544], [9.672, 1.101, 0.268], [0.08, 3.061, 6.641], [4.591, 8.631, 4.223], [1.423, 5.499, 5.302], [7.554, 4.776, 6.679], [4.179, 6.267, 6.311], [9.981, 6.265, 9.576], [4.374, 6.779, 9.395], [0.472, 10.126, 5.793], [8.565, 6.313, 2.295], [2.333, 2.572, 4.798], [8.623, 3.99, 1.392], [9.015, 0.489, 7.549], [7.056, 4.018, 3.454], [6.976, 9.862, 9.407], [4.308, 3.251, 6.743], [0.861, 8.656, 8.534], [9.962, 7.341, 6.706], [0.29, 7.844, 3.927], [2.345, 8.918, 6.173], [6.694, 8.615, 2.122], [3.774, 9.018, 1.407], [6.856, 9.487, 6.131], [2.03, 4.756, 8.012], [6.178, 2.498, 0.526], [9.093, 0.055, 3.123], [4.116, 4.556, 4.013], [3.467, 9.712, 8.874], [0.503, 8.535, 1.32], [6.242, 0.931, 3.517], [0.754, 3.56, 9.813], [3.957, 2.302, 2.091], [6.657, 6.744, 4.609], [4.91, 5.03, 1.355], [4.454, 0.642, 6.424]]}}, "run_times": ["melt and quenches on learned NEPs in LAMMPS, and an anneal on PET-MAD-S 1.6, 6 runs (100 atoms): 4,977 to 6,386 s each on 4 vCPUs (AMD EPYC).", "r²SCAN+rVV10 relaxation in VASP, 6 runs (100 atoms): 270 to 1,235 s each on 16 vCPUs (AMD EPYC).", "r²SCAN response to a field in VASP, 4 runs (100 atoms): 714 to 2,100 s each on 16 vCPUs (AMD EPYC, Intel Xeon).", "r²SCAN+rVV10 force constants in VASP, 3 runs (100 atoms): 500 to 852 s each on 16 vCPUs (AMD EPYC).", "r²SCAN+rVV10 elastic constants in VASP, 6 runs (100 atoms): 729 to 1,078 s each on 16 vCPUs (AMD EPYC).", "HSE06 levels in VASP, 4 runs (100 atoms): 91 to 131 s each on 16 vCPUs (AMD EPYC).", "r²SCAN optical spectrum in VASP, 4 runs (100 atoms): 258 to 510 s each on 16 vCPUs (AMD EPYC).", "r²SCAN+rVV10 force constants in VASP, with no result: 370 s on 16 vCPUs (AMD EPYC)."]}